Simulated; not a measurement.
{"formula": "V2MnGe", "space_group": "Ama2", "property": "relaxed structure and formation energy", "method": {"name": "r²SCAN", "program": "dft", "known_error": "On magnetic metals in our tests, it missed measured formation enthalpies by 0.08 eV per atom and volumes by 2% on average. Its competing phases and elements may have used any of our builds. Put on one zero, their energies agreed within 0.13 meV per atom in nine of ten, but about one magnetic run in fifty ended in another state."}, "notes": ["A learned potential took the relaxation's first steps, and DFT finished it. No distortion of lower symmetry was looked for, except any that an order of spins or orbitals brings, so the crystal may be unstable against one.", "The hull is built from a list of measured and predicted phases of these elements, in the same method. Most of those were relaxed by a learned potential and then loosely by DFT, which in a few left the potential's cell as it was.", "In our tests the cohesive energies of 22 transition metals missed by 0.4 eV per atom on average, and a compound carries its elements' errors in proportion.", "The states at the Fermi level are averaged over about 0.1 eV.", "A label such as V1 counts that element's sites, in the structure's order.", "The formation energy is relative to bcc V, antiferromagnetic δ-Mn (lower in r²SCAN than its usual form) and diamond Ge.", "Our list of phases has no other structure of this formula, so none was compared.", "r²SCAN can give a metal moments that are too large, or that the real one lacks, and can choose the wrong order."], "values": {"formation_energy_eV_per_atom": -0.322, "energy_above_hull_meV_per_atom": 14, "cohesive_energy_eV_per_atom": 4.44, "band_gap_eV": 0.0, "states_at_fermi_level_per_eV_per_atom": 0.41, "unenhanced_sommerfeld_coefficient_mJ_per_K2_per_mol_of_atoms": 0.97, "density_g_per_cm3": 7.33, "volume_Å3_per_atom": 13.0, "magnetic_order": "ferrimagnetic", "kind_of_order_is_decided_in_this_method": true, "net_moment_μB_per_formula_unit": 0.84, "dimensions_of_bonding": 3, "is_polar": true, "nearest_neighbours_Å": {"V–Mn": 2.33, "V–V": 2.35, "Mn–Ge": 2.62}, "neighbours": {"V1": "6 V (2 at 2.35, 2 at 2.87 and 2 at 2.90 Å), 4 Ge (2 at 2.62 and 2 at 2.64 Å) and 4 Mn (2 at 2.88 and 2 at 2.89 Å)", "V2": "4 Mn (1 at 2.33, 1 at 2.37 and 2 at 2.87 Å), 4 Ge (2 at 2.63 and 2 at 2.64 Å) and 6 V (2 at 2.86, 2 at 2.87 and 2 at 2.90 Å)", "Mn": "8 V (2 at 2.33 to 2.37 and 6 at 2.87 to 2.89 Å), 4 Ge (3 at 2.62 and 1 at 2.63 Å) and 2 Mn at 2.88 Å", "Ge": "4 Mn (3 at 2.62 and 1 at 2.63 Å) and 8 V (2 at 2.62, 2 at 2.63 and 4 at 2.64 Å) [icosahedron]"}, "lowest_mixture_of_other_formulas": [{"formula": "V5Ge3", "space_group": "I4/mcm", "share_of_atoms": 0.527, "formation_energy_eV_per_atom": -0.422, "structure_is_from": "the Materials Project"}, {"formula": "V5Mn6Ge", "space_group": "Cmmm", "share_of_atoms": 0.409, "formation_energy_eV_per_atom": -0.252, "structure_is_from": "Alexandria"}, {"formula": "Mn5Ge2", "space_group": "Ibam", "share_of_atoms": 0.064, "formation_energy_eV_per_atom": -0.169, "structure_is_from": "the Materials Project"}], "energy_above_that_mixture_meV_per_atom": 14}, "structure": {"cell": {"a": 4.693, "b": 6.672, "c": 6.641}, "sites": [["V", "4a", 0, 0, 0], ["V", "4b", 0.25, 0.122, 0.3741], ["Mn", "4b", 0.25, 0.3748, 0.1224], ["Ge", "4b", 0.25, 0.2477, 0.749]], "relaxed_in": "r²SCAN", "before_relaxation": {"source": "a guess, made by putting other elements into another crystal's structure, and relaxing or resizing it with learned potentials", "space_group": "Ama2", "cell": {"a": 4.692, "b": 6.69, "c": 6.672}, "sites": [["V", "4a", 0, 0, 0], ["V", "4b", 0.25, 0.1198, 0.3701], ["Mn", "4b", 0.25, 0.3732, 0.1168], ["Ge", "4b", 0.25, 0.2454, 0.7455]]}}, "notes_on_the_results": {"notes": ["The relaxed crystal is itself among the listed phases, one built by analogy with a form of V₂FeGe."]}, "run_times": {"relaxation_and_ground_state": ["The learned potential PET-OMat, first guess at the structure, which DFT may not use (8 atoms): 8 s on 4 vCPUs (AMD EPYC).", "r²SCAN single point, 2 runs (8 atoms, spin-polarised): 40 s (96 k-points) and 69 s (360 k-points, light settings) on 4 vCPUs.", "r²SCAN relaxation, 2 runs (8 atoms, 360 k-points, spin-polarised): 23 s (7 steps) and 29 s (6 steps) on 16 vCPUs (AMD EPYC).", "r²SCAN single point, 8 runs (8 atoms, light settings): from 13 s (420 k-points) to 32 s (360 k-points, spin-polarised) on 4 vCPUs (Intel Xeon), summing to 3.3 min.", "r²SCAN single point, 20 runs (spin-polarised): from 9 s to 30 s (both of those: 8 atoms, 420 k-points, light settings) on 16 vCPUs (AMD EPYC), summing to 5.8 min.", "r²SCAN single point with band energies (8 atoms, 864 k-points, bands at 329 k-points, spin-polarised): 31 s on 16 vCPUs (AMD EPYC).", "Together these used 2.3 vCPU-hours."]}}